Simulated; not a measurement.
{"formula": "BaAl2", "space_group": "P6/mmm", "property": "optical response and colour of a metal", "method": {"name": "r²SCAN", "program": "dft", "known_error": "In our tests on 21 metals, its reflectance near 633 nm missed the measured one by 4 percentage points in the median, but by 19 to 28 in copper, TiN and AuAl₂, and in an earlier test by 38 in VN."}, "notes": ["The spectrum is that of independent particles, without local fields or spin–orbit coupling. The free electrons' damping isn't calculated, but taken as 0.1 eV. The transitions between bands are smeared by 0.1 eV, and their lifetimes, which would smooth peaks and dips, are left out.", "A reflectance is a flat surface's at normal incidence, and the colour is that of its mirror reflection in daylight. They and ε are means over polarisations. The film is free-standing and has that mean ε, and the sunlight is AM1.5G. The sphere is far smaller than the wavelength, and a value for a range is a mean over photon energy. The dip is the lowest clear local minimum from 390 to 750 nm, and its place is only rough.", "The lowest plasmon is taken as the first energy at which ε₁ rises through zero with an ε₂ under 2, or under 5 if that zero is sharp. The strongest peak of energy loss can lie far higher."], "caution": "The crystal's structure or ground state is in some doubt; see the notes after the results.", "structure": {"cell": {"a": 4.576, "c": 5.242}, "sites": [["Ba", "1a", 0, 0, 0], ["Al", "2d", "1/3", "2/3", 0.5]], "relaxed_in": "r²SCAN", "starting_structure": "a calculated one from the Alexandria database"}, "values": {"unscreened_plasma_energy_of_free_electrons_eV": 2.77, "least_unscreened_plasma_energy_over_polarisations_eV": 1.58, "polarisation_of_plasmon_and_onset": "across c", "lowest_plasmon_eV": 1.82, "interband_onset_eV": null, "width_of_clear_window_above_plasmon_eV": 0.0, "reflectance_percent": {"450 nm": 48, "550 nm": 37, "633 nm": 22, "650 nm": 21}, "permittivity_at_633_nm": {"ε1": 5.0, "ε2": 4.2}, "dip_in_reflectance": {"wavelength_nm": 650, "reflectance_percent": 21}, "interband_ε2": {"0.5 eV": 30, "0.75 eV": 23, "1 eV": 28, "1.25 eV": 17, "1.5 eV": 11, "2 eV": 4.4, "3 eV": 11, "5 eV": 6.2}, "colour_CIELAB": {"L*": 66, "a*": -9, "b*": -14, "C*": 17}, "sunlight_absorbed_by_an_opaque_piece_percent": 53, "daylight_through_a_10_nm_film_percent": 41, "width_of_hyperbolic_range_eV": 0.0, "absorption_of_a_small_sphere_in_water_um2_per_um3": {"400 to 700 nm": 14, "700 to 1350 nm": 10}, "mean_interband_ε2_from_800_to_2500_nm": 21}, "ground_state": {"method": "r²SCAN", "program": "dft", "energy_above_hull_meV_per_atom": 33, "magnetic_order": "none"}, "notes_on_the_results": {"notes": ["The free electrons' plasma energy is 2.77 eV (3.2 across c and 1.6 along c). The plasmon is given for light polarised across c, where the crystal conducts best. That polarisation's ε₁ first rises through zero at 0.76 eV, but with an ε₂ of 33 that is too damped to count as a plasmon. The lowest zero that is sharp, or has little loss, is the plasmon at 1.82 eV. By axis, the lowest plasmons are: 1.82 eV (a zero at 0.76 eV is too damped) across c and none under 8 eV (a zero at 0.33 eV is too damped) along c.", "Up to 8 eV, the mean ε₂ of the transitions between bands has a local peak of 17 at 2.5 eV. For light polarised across c, the ε₂ of the transitions between bands is already over 1 at 0.3 eV, the lowest energy that is looked at, so no onset is given. It is over 1 at the plasmon, so no clear window, in which it would stay under 1, opens there.", "At 633 nm, depending on the polarisation, it reflects 21% across c and 25% along c, a contrast of 4 points.", "Between 0.5 and 5 eV, a small sphere of it in water absorbs with its most prominent peak at 1.75 eV, where its cross-section for each volume is 28 μm² per μm³ and ε is −2.3 + 4.8i for the polarisation that absorbs most. By 5 eV that cross-section has risen further, to 102. The sphere's plasmon needs ε₁ near −3.5 and a small ε₂.", "From 2.56 eV to 4.29 eV, ε₁ is negative for one polarisation and positive for another, and that is the widest of several such stretches. But to count as hyperbolic it has to be larger in size than ε₂ in both, and no such range is 0.05 eV wide. Within that stretch it comes nearest at 3.66 eV, where ε is −4.0 + 8.1i across c and 7.4 + 15i along c.", "The remaining notes are on the crystal's structure and ground state.", "Another structure of this formula, one built by analogy with a form of SrAl₂, in space group P4/nmm, lies 27 meV per atom below the crystal."]}, "run_times": {"this_property": ["r²SCAN single point with independent-particle optics (3 atoms, 900 k-points, 41 bands, k·p interpolation between the k-points): 26 s on 4 vCPUs (Intel Xeon)."]}}